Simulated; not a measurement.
{"formula": "SrCaBiF2", "space_group": "I4mm", "property": "Bader charges", "method": {"name": "r²SCAN, with Bader's analysis of the density", "program": "our DFT code", "known_error": "In our tests on over 100 crystals, our DFT code's and VASP's mean charges of an element differed by 0.01 e in the median, and by about 0.3 e at most, in perchlorates, where our DFT code's match a calculation with all the electrons."}, "notes": ["A Bader charge is not an oxidation state: in a salt it's usually smaller, and in an alloy it also counts how the atoms share the space.", "Our own script averages the atoms' charges, and gives any maximum of the density on a bond between two like atoms of a non-metal or metalloid to those atoms.", "Electrons between the atoms, as in an electride, count as an atom's unless the density has a maximum there.", "The values leave out spin–orbit coupling."], "values": {"mean_charges_e": {"Sr": 1.55, "Ca": 1.57, "Bi": -1.38, "F": -0.87}, "mean_basin_volumes_Å3": {"Sr": 18.2, "Ca": 13.4, "Bi": 49.9, "F": 14.2}}, "structure": {"cell": {"a": 3.958, "c": 14.033}, "sites": [["Sr", "2a", 0, 0, 0], ["Ca", "2a", 0, 0, 0.3068], ["Bi", "2a", 0, 0, 0.6572], ["F", "4b", 0, 0.5, 0.3952]], "relaxed_in": "r²SCAN", "starting_structure": "a calculated one from the Alexandria database"}, "ground_state": {"method": "r²SCAN", "program": "our DFT code", "energy_above_hull_meV_per_atom": 13, "magnetic_order": "none"}, "run_times": {"this_property": ["Our DFT code, r²SCAN single point with Bader charges (5 atoms, 800 k-points): 13 s on 4 vCPUs (AMD EPYC)."]}}